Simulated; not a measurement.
{"film": "Mo2N", "face": "β-Mo₂N(001)", "precursor": "MoO2Br2", "co_reactants": ["H2", "NH3"], "about": "A calculated cycle of thermal atomic layer deposition (ALD), in growth on one face of the film itself, so it says nothing of nucleation on another material. Its values are calculated, and use a measurement only where they say so. The precursor and the process may never have been tried, and volatility wasn't calculated. * marks an adsorbed species, (g) a gas and (s) a solid. Formulas show which atoms are joined, and no multiple bonds.", "caveat": "In rev-vdW-DF2's tests of this slab with Cl, CO and an adatom, a finer k-mesh than the energies' moved an energy of adsorption by up to 0.03 eV (1.3%), a wider cell (where the site was the same) by 0.01 eV (0.4%), and more held layers by 0.01 eV (0.6%), where the percentages are of those energies' mean size. In rev-vdW-DF2 3.5% of the bulk crystal's phonon modes are imaginary, down to 125i cm⁻¹, so it may distort, though this slab didn't. By that functional's static energies this ending would take up more N wherever the film is stable, so a lone fragment here binds to a face that would probably be partly covered. Vibrations are taken on a rigid slab, so by the reduced mass the stretch of a bond to one of its N, other than H's, can be a quarter or more too low. The film is taken to be this form of the crystal, though it may grow in another, or be amorphous.", "series": ["Thermal ALD on β-Mo₂N(001) with H2 and then NH3, in which the metal's precursor changes", "Thermal ALD on β-Mo₂N(001) from MoO2Br2, in which the co-reactant changes", "Thermal ALD from MoO2Br2 and H2 and then NH3, in which the film or its face changes"], "conditions": "MoO2Br2 at 10 Pa for 2 s, then H2 at 100 Pa for 10 s, then NH3 at 100 Pa for 10 s, each followed by 5 s in vacuum.", "method": {"slab": "The slab was cut from the crystal at rev-vdW-DF2's lattice (a = 4.244, c = 7.987 Å), and is 10.3 Å thick, with its lowest 67% of atoms held and Mo and N outermost. In rev-vdW-DF2 it had the lowest surface energy of 12 endings with the film's own formula, of 8 low-index faces that aren't polar, each in its smallest cell.", "dft": "Plane-wave PAW DFT in our DFT code. Each adsorbed fragment and each step was calculated alone on a slab about 11 to 14 Å wide. Learned potentials proposed poses and paths, and rev-vdW-DF2 gave the structures and the adsorbates' harmonic vibrations. r²SCAN+rVV10, optB88-vdW and RPBE are single points on those. optB88-vdW is close kin to rev-vdW-DF2, so their agreement shows little. RPBE has no dispersion, and can leave a molecule unbound on those structures, which acts as a false barrier to its landing, so its kinetics means little for bulky precursors.", "network": "The steps were listed by rule: the loss of each ligand, the scissions of small fragments, chosen transfers of H and of ligands, and the ways to volatile products. A step outside that list may be faster. A metal complex or silane that any of our cycles doses is taken only in the pose in which it lands, even where a step makes it on the face. Some have a form that is lower by 0.2 to about 2 eV, so such a step can be far too slow. On a nitride the metal can also take one NH3, or a fragment of it, which may have fewer H as ligands leave. It keeps that while its other ligands leave in one assumed order. The metal and its N then join a nitride as at a kink, bare or with one adsorbed O, or in the further run with one halogen, and nitrides can grow in every run. No N bridges two adsorbed metal atoms, and the slab's own N can be bonded to, but leaves only by way of the solid. An amine or a hydrazine gives the metal N only by breaking on the face. For crowding, species with only N, H and the metal count as a co-reactant's, whichever reactant brought their N.", "rates": "Harmonic transition-state theory, on the adsorbates' own modes less a saddle's lowest, with those under 50 cm⁻¹ raised to that, and ideal gases with their full entropy. There's no tunnelling, and equivalent paths count once. Diffusion and a molecule's landing in its adsorbed state are assumed to have no barrier. An atom joins or leaves a solid, with no barrier, as a bare adatom. On a flat face a lone one usually lies well above the solid, so the last ligand may leave more easily at a real step or island. A metal atom can also do so with one of the face's O, as at a kink, and in a further run with one halogen. Either can give etching, which may or may not be real. Where DFT's layers of a compound film's own elements, or of Al or Zn, gather into islands, atoms also pass straight between those and the solids, which can speed etching as well as growth, though a step's values are a lone adatom's. Other atoms first have to leave theirs.", "simulation": "Our own mean-field rate equations, with 15 sites a nm² and nothing fitted to measurements, ran from the clean face for up to 100 cycles. Residues can go on building up for thousands, so even a growth that isn't marked as still changing may later fall, or stop. By-products never return, one with a metal, Si or B but no C or H leaves no faster than its vapour pressure in that functional allows (where it isn't also a reactant, and the calculated solids and 100 Pa of O2 can make it up; RPBE's is often many powers of ten above the others', and can give false etching), and the face keeps its structure. In a cycle, residues stay on top and block the face, and a solid that their chemical potentials favour is only noted. The precursor was also run by itself, on the steps that all its cycles on this face share, and once more with its metal's carbides, nitrides, oxides and phosphides free to grow and one atomic layer of the film within reach. Any carbon of its own can also become graphite, with no barrier, in a third such run, and in no other. In those three its own O, and its N except on a nitride, are crowded as its other fragments are. No other solid has a surface of its own, so the model can miss the growth of an oxide that ends a real window. The cycles ended sooner only where they repeated exactly, or were very slow to integrate. Any others are marked as still changing if their deposit varied by over 5% plus 0.005 atoms a nm² in the last 30, unless they swing. A swing's mean can depend on the time steps. The metal and each calculated compound of the film's two elements can grow, with no barrier to nucleation or to mixing, though a bare metal atom reaches a compound only through its pure solid, and one atomic layer of the earlier film can react in each cycle, or in the whole of a reactant's run by itself. Many windows rest on that depth. Bare foreign adatoms that are under 1e-20 a site name no solid, unless the face also holds islands of them, or bare carbon chains.", "crowding": "A fragment's binding weakens as in DFT's layers of it, or of one with the same two or more atoms other than H, and steeply beyond the densest, which a small cell can make too sharp for a large ligand. Any other, and NH3, is raised by the layer's spreading pressure times its van der Waals footprint, and if it's volatile by at most its binding. Any attraction in DFT's layers is left out, unless single atoms gather into islands. A gas with a calculated vapour pressure counts as volatile above 1e-4 Pa, a sharp switch that can itself start or stop the growth. Only this cycle's own layers lend their curves, so another cycle on this face may crowd the same fragment differently. A molecule that may lie on top of the layer takes almost no room, so one that evaporates slowly can pile up past a layer. A metal complex's saddle is raised as its reactants are, and any other by the mean of its two sides. There are no hydrogen bonds between unlike species, so NH3 and H2O are hindered too much. In 5678 of our rev-vdW-DF2 calculations of a fragment or a saddle in a layer of another, made after this rule was chosen, the mean rise was 0.52 eV, and 0.80 eV by this rule, whose mean error was 0.50 eV (77% of the rises' mean size). 40% of those layers were of O, CO, Cl or F, and 75% on pure metals. A full layer can jam, since a step's products need their whole size in it, which can give a false lack of growth. Growth can be very sensitive to those sizes: making one residue 7% smaller cut one cycle's a hundredfold, and giving fragments that differ only in H their own sizes, in place of one, moved some onsets by over 200 K, in several functionals alike. The model also assumes that H crowds only H, that bare metal atoms crowd only each other, that a co-reactant's own O, N, halogen, Si, B, Al or Zn species crowd only each other (but for O beside a halide or oxide precursor), and that all the rest crowd each other. In DFT's layers those groups do crowd each other. The assumption stands in for a real layer's defects and for reactions on top of it, so the groups' amounts can add up to more than a real face holds. One further run has a single group."}, "checks_against_measurements": ["This model missed our pass mark against published processes (70% of each outcome right, and temperatures within 50 K, better than guessing their median and 75% in order). So did an earlier version, whose cases guided its changes. It ran at its own doses, on flat faces, and is fitted to no case, but wasn't built blind to any. Growth counted, self-limited or not, at any temperature that the paper tried, unless one foreign solid stayed favoured. The figures are rev-vdW-DF2's. Its new cases are too few for a pass. Of 6 processes that grew the metal, it grew it in 3, but all of those are just old cases with one more dose. In 6 that grew an oxide or a nitride, it grew no metal, but nothing else either. For 7 precursors, its temperatures of decomposition were a mean 219 K from the published ones (42% of the absolute temperature; +162 K with its sign), or 120 K (23%; +40 K) if their carbon can become graphite, against 85 K for guessing their median. Many of the published ones are only upper bounds, and one is disputed. On the old cases, which are no test of the changes, it grew the metal in 19 of the 24 that did (RPBE in 4, and rev-vdW-DF2 in 2 if every adsorbate crowds every other), and wrongly in 3 of the 11 that didn't. It was off by 78 K (16%; +58 K) in 18 lowest reported temperatures of growth, against 47 K for guessing, and by 267 K (50%; +255 K) in 8 of decomposition, or 126 K (24%; +37 K) with graphite, against 86 K. Temperatures outside 50 to 650 °C count as those ends, and without graphite 9 of the 15 precursors didn't decompose below 650 °C. Most of the processes that grew the metal burn the ligands of Ru, Rh or Ir, and none confirms the model's growth from a chloride, or of a silicide or an aluminide.", "The model also missed our pass mark on published processes for Co, Cu, Ni, Pt, W and four nitrides, with no silicide or aluminide among them. They were listed beforehand, but the model was then changed after runs on closely related cycles, and a few weren't calculated. In rev-vdW-DF2 it grew the metal in 13 of 15 that did (7 if every adsorbate crowds every other, and 4 in RPBE), though two of those were only a Cu precursor's own decomposition. The count stayed at 13 until more of nitrogen's steps were added, which made it 14, but that came after these results had been seen, so the gain is no test. It grew the metal in just 2 of 12 more that had been set aside as poorer tests. It grew a conducting nitride in 2 of 10 that did, and only from 450 °C. Of 28 that gave an oxide, another nitride or nothing, it wrongly grew the conductor in 11 (4 with that crowding), and nothing in 14. With O₂ or O₃ as the only co-reactant, all 12 processes of Co, Cu, Ni and W really gave oxides, but it gave the metal in 7. It was off by a mean 122 K (23% of the absolute temperature; +89 K with its sign) in 11 lowest reported temperatures of growth, most of all on the nitrides, against 79 K for guessing their median. In 11 temperatures of decomposition, many only bounds and none on Cu or Ni, it was off by 264 K (51%; +264 K), or 135 K (26%; +84 K) with graphite, against 66 K. Those figures count as 650 °C the 2 that didn't grow below that, and the 7 that didn't decompose (1 with graphite).", "Against the tabulated enthalpies of 26 whole reactions of 12 precursors (halides, carbonyls and RuO₄), for each molecule of precursor, the mean absolute error was 1.57 eV (47% of the mean size) in rev-vdW-DF2, 1.59 (47%) in r²SCAN+rVV10, 1.94 (57%) in optB88-vdW and 1.76 (52%) in RPBE. Every one was too far uphill in every method, so the methods' spread doesn't show this error. VASP repeated three of them in all but RPBE, and was a further 0.05 to 0.36 eV uphill (2% to 13% of the error). In rev-vdW-DF2, 93 differences between them of over 0.3 eV (5.1 on average) were 15% off, and 95% had the right sign. So rev-vdW-DF2 missed our pass mark (0.5 eV and 15%). For 3 that burn two precursors' ligands, the mean absolute error was 5.53 eV (8.9% of the mean size) in rev-vdW-DF2, 4.46 (7.1%) in r²SCAN+rVV10, 5.67 (9.1%) in optB88-vdW and 4.88 (7.8%) in RPBE. So rev-vdW-DF2 missed our pass mark (the same).", "Against 15 barriers of small molecules on Ru, Rh, Ir and NiAl, derived from measurements (three are those of functionals that match molecular beams, one of them RPBE), the mean absolute error was 0.41 eV (46% of the mean size) in rev-vdW-DF2, 0.50 (55%) in r²SCAN+rVV10, 0.35 (39%) in optB88-vdW and 0.16 (18%) in RPBE. On average rev-vdW-DF2 put the 7 from the gas 0.56 eV (77%) too low, the 5 splittings on the surface 0.29 eV (31%) too low and the 3 recombinations 0.28 eV (22%) too high. In rev-vdW-DF2, 29 differences between them of over 0.2 eV (0.87 on average) were 58% off, and 86% had the right sign. So rev-vdW-DF2 missed our pass mark (0.2 eV and 25%, with differences under 50% off and 85% right in sign). RPBE met it. Trends between faces are barely tested. No measured case had a halogen, a precursor or a large ligand, or was on Mo or a silicide.", "Against 9 binding energies of H, O and small molecules on Ru, Rh and Ir, derived from measurements, the mean absolute error was 0.33 eV (29% of the mean size) in rev-vdW-DF2, 0.49 (43%) in r²SCAN+rVV10, 0.33 (29%) in optB88-vdW and 0.29 (25%) in RPBE. In rev-vdW-DF2, all of them were too strong. RPBE's error is mostly that of NH₃ and two alkanes, which it binds too weakly or not at all. In rev-vdW-DF2, 7 differences between them of over 0.2 eV (0.61 on average) were 25% off, and 100% had the right sign. So rev-vdW-DF2 missed our pass mark (0.2 eV and 25%, with differences under 50% off and 85% right in sign). Trends between faces are barely tested. No measured case had a halogen, a precursor or a large ligand, or was on Mo or a compound."], "this_network": {"fragments": 75, "steps": {"with a saddle": 145, "with no saddle on their lowest proposed path": 5, "with an estimated top": 14, "dropped, since a fragment of theirs falls apart by itself": 5, "left out for want of a value": 6}, "layers": 10, "left_out": ["MoO2(HBr)(NH)Br* → MoO2(NH)Br* + HBr*", "MoO2(HBr)NBr* → MoO2NBr* + HBr*", "MoO2(NH3)Br2* → MoO2(HBr)(NH2)Br*", "MoO2(NH)Br2* → MoO2(HBr)NBr*", "MoO2NBr* + H* → MoO2N* + HBr*", "H2* + Br* → HBr* + H*"]}, "how_steps_are_given": "Each functional's list is the reaction energy and the barrier (electronic, in eV), and log10 of the rate constant per second at 200, 300 and 400 °C. All are for the bare face, and count from reactants that lie apart, so crowding changes them. A rate is the constant times each reactant's coverage, and a landing's is for one site at its dose's pressure. The bonds and the prefactor are rev-vdW-DF2's, and the prefactor goes with the electronic barrier at 300 °C. The lists of fastest steps rank only scissions, chosen transfers and desorption, and not additions or most other reverse steps, which may be faster.", "cycle": {"simulation": "rev-vdW-DF2's at 375 °C", "outcome": "self-limited growth, off the film's composition", "its last cycle's balance for each Mo atom, to two figures, without traces but with side reactions, which an endless supply of gas can make huge": "MoO2Br2(g) + 30 NH3(g) → MoN(s) + 0.98 Br2(g) + 42 H2(g) + 14 N2(g) + 2 H2O(g)", "doubt": "For its gases to leave at 375 °C, the model's crowding has to weaken their binding: Br2's by at least 3.4 eV. On a real face they may stay, or react in another way.", "route": "One closed route along that cycle's net flows, for one unit of MoN. Others run beside it, so its net reaction needn't be the balance.", "net": {"reaction": "MoO2Br2(g) + 1/2 H2(g) + NH3(g) → MoN(s) + Br2(g) + 2 H2O(g)", "electronic energy, and free energy at 200, 300 and 400 °C with each gas at 1 bar, in eV": {"rev-vdW-DF2": [1.22, 1.06, 1.02, 0.98], "r²SCAN+rVV10": [1.33, 1.18, 1.14, 1.1], "optB88-vdW": [1.42, 1.27, 1.23, 1.19], "RPBE": [2.19, 2.04, 1.99, 1.96]}, "agreement": "The functionals agree on the sign at 300 °C, where they differ by up to 0.97 eV, or 72% of its mean size."}, "doses": [{"dose": "MoO2Br2", "sum": "MoO2Br2(g) + 2 Br* → MoO2Br2* + Br2(g)", "steps": [{"step": "MoO2Br2(g) → MoO2Br2*", "rev-vdW-DF2": [-5.51, 0.0, 3.7, 3.6, 3.6], "r²SCAN+rVV10": [-6.13, 0.0, 3.7, 3.6, 3.6], "optB88-vdW": [-5.53, 0.0, 3.7, 3.6, 3.6], "RPBE": [-3.61, 0.0, 3.7, 3.6, 3.6]}, {"step": "2 Br* → Br2(g)", "note": "No minimum was found for Br2*, whose pieces stand for it.", "rev-vdW-DF2": [5.47, 5.47, -42.7, -32.7, -25.7], "r²SCAN+rVV10": [5.96, 5.96, -48.0, -37.1, -29.4], "optB88-vdW": [5.49, 5.49, -42.9, -32.9, -25.9], "RPBE": [4.34, 4.34, -30.7, -22.8, -17.3], "log10_prefactor": 15.4}]}, {"dose": "H2", "sum": "MoO2Br2* + 2 H2(g) + 1/2 N* → 1/2 Mo2N(s) + 2 H2O(g) + 2 Br*", "steps": [{"step": "MoO2Br2* → MoO2Br* + Br*, with no saddle by assumption", "note": "Many starts of MoO2Br2* fell apart as they relaxed on the learned potential PET-MAD, so the simulation lets it split and rejoin with no saddle, beside any path that has one. DFT didn't test that.", "reaction_energy_eV": {"rev-vdW-DF2": 0.09, "r²SCAN+rVV10": 0.17, "optB88-vdW": 0.11, "RPBE": 0.13}}, {"step": "H2(g) → H2*", "times": "2", "rev-vdW-DF2": [-0.58, 0.0, 5.8, 5.7, 5.7], "r²SCAN+rVV10": [-0.69, 0.0, 5.8, 5.7, 5.7], "optB88-vdW": [-0.55, 0.0, 5.8, 5.7, 5.7], "RPBE": [-0.33, 0.0, 5.8, 5.7, 5.7]}, {"step": "H2* → 2 H*", "times": "2", "rev-vdW-DF2": [-0.37, 0.18, 12.2, 12.4, 12.6], "r²SCAN+rVV10": [-0.29, 0.15, 12.5, 12.7, 12.8], "optB88-vdW": [-0.26, 0.19, 12.2, 12.4, 12.6], "RPBE": [-0.26, 0.17, 12.4, 12.6, 12.7], "bonds_at_the_saddle": "H–H 1.35 Å", "log10_prefactor": 14.0}, {"step": "MoO2Br* + N* → MoO2NBr*", "rev-vdW-DF2": [0.29, 1.21, -0.2, 2.1, 3.6], "r²SCAN+rVV10": [0.08, 1.07, 1.3, 3.3, 4.7], "optB88-vdW": [0.24, 1.13, 0.7, 2.8, 4.3], "RPBE": [0.22, 1.03, 1.7, 3.7, 5.0], "bonds_at_the_saddle": "Mo–N 3.22 Å", "log10_prefactor": 12.7}, {"step": "MoO2NBr* → MoO2N* + Br*", "rev-vdW-DF2": [-0.38, 0.02, 12.3, 12.4, 12.4], "r²SCAN+rVV10": [-0.29, 0.02, 12.3, 12.3, 12.4], "optB88-vdW": [-0.34, 0.02, 12.4, 12.4, 12.4], "RPBE": [-0.23, 0.03, 12.2, 12.3, 12.3], "bonds_at_the_saddle": "Mo–Br 3.25 Å", "log10_prefactor": 12.5}, {"step": "MoO2N* → MoON* + O*", "rev-vdW-DF2": [0.74, 1.13, 1.2, 3.3, 4.8], "r²SCAN+rVV10": [0.83, 1.19, 0.6, 2.8, 4.4], "optB88-vdW": [0.72, 1.09, 1.7, 3.7, 5.1], "RPBE": [0.91, 1.27, -0.2, 2.2, 3.8], "bonds_at_the_saddle": "Mo–O 2.48 Å", "log10_prefactor": 13.3}, {"step": "MoON* → MoN(s) + O*, as at a kink, with no saddle by assumption", "reaction_energy_eV": {"rev-vdW-DF2": -0.82, "r²SCAN+rVV10": -0.78, "optB88-vdW": -0.75, "RPBE": -0.5}}, {"step": "2 MoN(s) → Mo2N(s) + N*", "times": "1/2", "reaction_energy_eV": {"rev-vdW-DF2": -0.16, "r²SCAN+rVV10": -0.08, "optB88-vdW": -0.11, "RPBE": -0.35}}, {"step": "H* + O* → OH*", "times": "4", "rev-vdW-DF2": [0.36, 1.14, 1.1, 3.2, 4.7], "r²SCAN+rVV10": [0.3, 1.18, 0.7, 2.9, 4.4], "optB88-vdW": [0.33, 1.15, 1.0, 3.1, 4.6], "RPBE": [0.22, 1.07, 1.8, 3.8, 5.2], "bonds_at_the_saddle": "O–H 1.39 Å", "log10_prefactor": 13.3}, {"step": "2 OH* → H2O* + O*", "times": "2", "note": "Its lowest proposed path had no saddle. Any further barrier is the height of a pose on that path over the lowest one.", "rev-vdW-DF2": [0.31, 0.31, 10.7, 11.4, 11.9], "r²SCAN+rVV10": [0.37, 0.37, 10.0, 10.8, 11.4], "optB88-vdW": [0.32, 0.32, 10.6, 11.3, 11.8], "RPBE": [0.25, 0.25, 11.3, 11.9, 12.3], "log10_prefactor": 14.1}, {"step": "H2O* → H2O(g)", "times": "2", "rev-vdW-DF2": [0.82, 0.82, 7.2, 8.6, 9.5], "r²SCAN+rVV10": [0.92, 0.92, 6.1, 7.7, 8.7], "optB88-vdW": [0.83, 0.83, 7.1, 8.5, 9.4], "RPBE": [0.35, 0.35, 12.3, 12.7, 13.0], "log10_prefactor": 15.8}]}, {"dose": "NH3", "sum": "1/2 Mo2N(s) + NH3(g) → MoN(s) + 3/2 H2(g) + 1/2 N*", "steps": [{"step": "NH3(g) → NH3*", "rev-vdW-DF2": [-1.28, 0.0, 5.3, 5.2, 5.2], "r²SCAN+rVV10": [-1.35, 0.0, 5.3, 5.2, 5.2], "optB88-vdW": [-1.3, 0.0, 5.3, 5.2, 5.2], "RPBE": [-0.73, 0.0, 5.3, 5.2, 5.2]}, {"step": "MoO2(NH2)Br2* → MoO2(NH2)Br* + Br*", "rev-vdW-DF2": [-1.36, 0.08, 11.7, 11.8, 11.9], "r²SCAN+rVV10": [-1.35, 0.12, 11.3, 11.5, 11.6], "optB88-vdW": [-1.31, 0.07, 11.8, 11.9, 12.0], "RPBE": [-1.02, 0.06, 11.9, 12.0, 12.1], "bonds_at_the_saddle": "Mo–Br 3.19 Å", "log10_prefactor": 12.5}, {"step": "MoO2(NH2)Br* → MoO2(NH)Br* + H*", "rev-vdW-DF2": [0.42, 1.52, -1.1, 1.5, 3.2], "r²SCAN+rVV10": [0.44, -2.1, 0.6, 2.5], "optB88-vdW": [0.46, 1.56, -1.4, 1.2, 3.0], "RPBE": [0.53, 1.58, -1.7, 1.0, 2.8], "bonds_at_the_saddle": "N–H 1.49 Å", "log10_prefactor": 14.9}, {"step": "MoO2(NH)Br* → MoO2NBr* + H*", "rev-vdW-DF2": [0.3, -2.3, 0.4, 2.4], "r²SCAN+rVV10": [0.32, 1.75, -3.7, -0.7, 1.4], "optB88-vdW": [0.33, 1.64, -2.6, 0.2, 2.2], "RPBE": [0.33, 1.61, -2.3, 0.5, 2.4], "bonds_at_the_saddle": "N–H 1.50 Å", "log10_prefactor": 14.7}, {"step": "MoO2NBr* → MoO2Br* + N*", "rev-vdW-DF2": [-0.29, 0.92, 3.4, 5.1, 6.3], "r²SCAN+rVV10": [-0.08, 0.99, 2.6, 4.5, 5.8], "optB88-vdW": [-0.24, 0.88, 3.7, 5.4, 6.5], "RPBE": [-0.22, 0.81, 4.5, 6.0, 7.1], "bonds_at_the_saddle": "Mo–N 3.22 Å", "log10_prefactor": 13.2}, {"step": "MoO2Br* + Br* → MoO2Br2*, with no saddle by assumption", "note": "Many starts of MoO2Br2* fell apart as they relaxed on the learned potential PET-MAD, so the simulation lets it split and rejoin with no saddle, beside any path that has one. DFT didn't test that.", "reaction_energy_eV": {"rev-vdW-DF2": -0.09, "r²SCAN+rVV10": -0.17, "optB88-vdW": -0.11, "RPBE": -0.13}}, {"step": "Mo2N(s) + N* → 2 MoN(s)", "times": "1/2", "reaction_energy_eV": {"rev-vdW-DF2": 0.16, "r²SCAN+rVV10": 0.08, "optB88-vdW": 0.11, "RPBE": 0.35}}, {"step": "2 H* → H2*", "times": "3/2", "rev-vdW-DF2": [0.37, 0.56, 6.6, 7.8, 8.6], "r²SCAN+rVV10": [0.29, 0.45, 7.8, 8.8, 9.4], "optB88-vdW": [0.26, 0.44, 7.8, 8.8, 9.4], "RPBE": [0.26, 0.42, 8.0, 8.9, 9.6], "bonds_at_the_saddle": "H–H 1.35 Å", "log10_prefactor": 12.7}, {"step": "H2* → H2(g)", "times": "3/2", "rev-vdW-DF2": [0.58, 0.58, 9.6, 10.5, 11.2], "r²SCAN+rVV10": [0.69, 0.69, 8.4, 9.5, 10.3], "optB88-vdW": [0.55, 0.55, 9.9, 10.7, 11.3], "RPBE": [0.33, 0.33, 12.3, 12.7, 13.0], "log10_prefactor": 15.6}, {"step": "MoO2Br2* + NH2* → MoO2(NH2)Br2*", "note": "In DFT further bonds parted beyond its top.", "rev-vdW-DF2": [0.68, 1.25, 0.1, 2.4, 4.0], "r²SCAN+rVV10": [0.66, 1.25, 0.0, 2.4, 4.0], "optB88-vdW": [0.65, 1.22, 0.4, 2.7, 4.3], "RPBE": [0.43, 1.01, 2.7, 4.5, 5.9], "bonds_at_the_saddle": "Mo–N 2.85 Å", "log10_prefactor": 13.4}, {"step": "NH3* + O* → NH2* + OH*", "rev-vdW-DF2": [0.11, 0.2, 10.8, 10.9, 11.0], "r²SCAN+rVV10": [0.04, 0.15, 11.4, 11.4, 11.4], "optB88-vdW": [0.12, 0.22, 10.6, 10.8, 10.9], "RPBE": [0.17, 0.22, 10.4, 10.7, 10.8], "bonds_at_the_saddle": "N–H 1.38 Å, H–O 1.16 Å", "log10_prefactor": 12.7}, {"step": "OH* → H* + O*", "rev-vdW-DF2": [-0.36, 0.78, 6.7, 7.9, 8.7], "r²SCAN+rVV10": [-0.3, 0.88, 5.7, 7.0, 7.9], "optB88-vdW": [-0.33, 0.82, 6.2, 7.5, 8.3], "RPBE": [-0.22, 0.85, 5.9, 7.2, 8.1], "bonds_at_the_saddle": "O–H 1.39 Å", "log10_prefactor": 14.7}]}]}, "competing_reactions": {"fastest_steps_of_each_reactant_and_ligand": {"MoO2Br2*": [{"step": "MoO2Br2* → MoO2Br* + Br*, with no saddle by assumption", "values": "as above"}, {"step": "MoO2Br2* → MoO2Br* + Br*", "rev-vdW-DF2": [0.09, 0.18, 10.8, 11.1, 11.4], "r²SCAN+rVV10": [0.17, 0.18, 10.8, 11.1, 11.4], "optB88-vdW": [0.11, 0.17, 10.9, 11.2, 11.4], "RPBE": [0.13, 0.2, 10.6, 11.0, 11.2], "bonds_at_the_saddle": "Mo–Br 3.31 Å", "log10_prefactor": 12.7}, {"step": "MoO2Br2* → MoOBr2* + O*", "note": "In DFT further bonds parted beyond its top.", "rev-vdW-DF2": [1.3, 1.61, -3.5, -0.5, 1.6], "r²SCAN+rVV10": [1.44, 1.64, -3.8, -0.8, 1.4], "optB88-vdW": [1.3, 1.59, -3.3, -0.3, 1.7], "RPBE": [1.35, 1.6, -3.4, -0.4, 1.7], "bonds_at_the_saddle": "Mo–O 3.30 Å", "log10_prefactor": 13.6}, {"step": "MoO2Br2* → MoO2Br2(g)", "rev-vdW-DF2": [5.51, 5.51, -39.1, -29.0, -22.0], "r²SCAN+rVV10": [6.13, 6.13, -45.7, -34.4, -26.6], "optB88-vdW": [5.53, 5.53, -39.3, -29.2, -22.1], "RPBE": [3.61, 3.61, -18.9, -12.3, -7.8], "log10_prefactor": 19.5}], "H2*": [{"step": "H2* → 2 H*", "values": "as above"}, {"step": "H2* → H2(g)", "values": "as above"}, {"step": "H2* + O* → OH* + H*", "rev-vdW-DF2": [-0.01, 0.55, 7.3, 8.2, 8.9], "r²SCAN+rVV10": [0.01, 0.58, 7.0, 8.0, 8.7], "optB88-vdW": [0.07, 0.57, 7.0, 8.0, 8.7], "RPBE": [-0.04, 0.54, 7.4, 8.3, 9.0], "bonds_at_the_saddle": "H–H 0.94 Å, H–O 1.40 Å", "log10_prefactor": 13.1}], "NH3*": [{"step": "NH3* + O* → NH2* + OH*", "values": "as above"}, {"step": "NH3* + NH* → 2 NH2*", "rev-vdW-DF2": [0.03, 0.74, 5.2, 6.3, 7.1], "r²SCAN+rVV10": [-0.11, 0.61, 6.5, 7.4, 8.0], "optB88-vdW": [0.01, 0.73, 5.3, 6.4, 7.2], "RPBE": [0.04, 0.69, 5.6, 6.7, 7.4], "bonds_at_the_saddle": "N–H 1.39 Å, N–H 1.22 Å", "log10_prefactor": 12.8}, {"step": "NH3* + N* → NH2* + NH*", "rev-vdW-DF2": [-0.19, 0.85, 4.3, 5.6, 6.5], "r²SCAN+rVV10": [-0.21, 0.8, 4.8, 6.0, 6.9], "optB88-vdW": [-0.2, 0.87, 4.0, 5.3, 6.3], "RPBE": [-0.06, 0.88, 3.9, 5.3, 6.2], "bonds_at_the_saddle": "N–H 1.20 Å, N–H 1.45 Å", "log10_prefactor": 13.0}, {"step": "NH3* → NH3(g)", "rev-vdW-DF2": [1.28, 1.28, 2.6, 4.8, 6.3], "r²SCAN+rVV10": [1.35, 1.35, 1.9, 4.2, 5.7], "optB88-vdW": [1.3, 1.3, 2.5, 4.7, 6.2], "RPBE": [0.73, 0.73, 8.5, 9.7, 10.4], "log10_prefactor": 16.1}, {"step": "NH3* → NH2* + H*", "rev-vdW-DF2": [-0.25, 1.12, 2.8, 4.5, 5.7], "r²SCAN+rVV10": [-0.26, 1.17, 2.3, 4.1, 5.3], "optB88-vdW": [-0.2, 1.15, 2.4, 4.2, 5.4], "RPBE": [-0.05, 1.24, 1.5, 3.4, 4.8], "bonds_at_the_saddle": "N–H 1.48 Å", "log10_prefactor": 14.3}]}, "the_precursor_alone": {"about": "One dose and purge of the precursor on the clean face at 400 °C, in rev-vdW-DF2's simulation.", "gases_given_off_less_taken_up_per_nm2": {"MoO2Br2(g)": -2.9, "MoOBr3(g)": 0.011}, "left_on_each_nm2": {"N*": 5.0, "MoO2Br2*": 2.8}, "one_of_its_routes": "MoO2Br2(g) → MoO2Br2*", "steps": [{"step": "MoO2Br2(g) → MoO2Br2*", "values": "as above"}]}, "by_thermodynamics": {"about": "Each reactant's most favourable overall reaction by itself or with the film, whatever its rate, among the calculated solids and this network's gases, by rev-vdW-DF2's free energy at 300 °C.", "MoO2Br2": {"reaction": "Mo2N(s) + MoO2Br2(g) → MoBr2(s) + MoO2(s) + MoN(s)", "electronic energy, and free energy at 200, 300 and 400 °C with each gas at 1 bar, in eV": {"rev-vdW-DF2": [-2.52, -1.26, -1.01, -0.76], "r²SCAN+rVV10": [-3.03, -1.77, -1.52, -1.27], "optB88-vdW": [-2.8, -1.54, -1.29, -1.05], "RPBE": [-0.66, 0.6, 0.85, 1.1]}, "agreement": "The functionals disagree on the sign at 300 °C, where they differ by up to 2.37 eV, or 203% of its mean size."}, "H2": "none", "NH3": {"reaction": "Mo2N(s) + NH3(g) → 2 MoN(s) + 3/2 H2(g)", "electronic energy, and free energy at 200, 300 and 400 °C with each gas at 1 bar, in eV": {"rev-vdW-DF2": [-0.3, -0.66, -0.67, -0.69], "r²SCAN+rVV10": [-0.24, -0.6, -0.61, -0.63], "optB88-vdW": [-0.39, -0.75, -0.76, -0.78], "RPBE": [0.36, 0.0, -0.01, -0.03]}, "agreement": "The functionals agree on the sign at 300 °C, where they differ by up to 0.75 eV, or 146% of its mean size."}}, "decomposition_in_the_gas": {"method": "Single points in Gaussian bases in our DFT code, on PBE0-D3(BJ) structures, for the single steps that a search with the learned potential OrbMol-v2 found likeliest. Saddles have transition-state theory's rates, and bonds that break without one a ceiling, from rejoining at every collision. The rates are for 10 Pa of the vapour in 100 Pa of N2, and are forward ones alone, so less is lost where the products rejoin. Surfaces, chains and routes of several steps aren't counted, and can be far faster. Against 5 measured rates of silanes' and aluminium alkyls' eliminations at high pressure, the rates were off by a mean factor of 18.1 in ωB97M-V, 19.8 in PBE0-D3(BJ) and 86.0 in r²SCAN-D4. As free-energy barriers, in ωB97M-V, 8 differences between them of over 0.2 eV (0.68 on average) were 29% off, and 100% had the right sign. So ωB97M-V missed our pass mark (tenfold, with differences under 50% off and 85% right in sign). No transition metal's rate was checked, nor the slowing at low pressure. These rates aren't in the simulation.", "MoO2Br2": {"fastest_at_400_°C": "MoO2Br2 → MoO2Br + Br", "log10 of a ceiling on the calculated channels' forward rate per second at 200, 300 and 400 °C": {"ωB97M-V": [-20.3, -14.4, -10.3], "PBE0-D3(BJ)": [-22.4, -16.1, -11.7], "r²SCAN-D4": [-24.1, -17.5, -12.9], "ωB97M(2)": [-22.9, -16.5, -12.0], "CCSD(T)": [-22.0, -15.8, -11.5]}}, "H2": {"fastest_at_400_°C": "H2 → 2 H", "log10 of a ceiling on the calculated channels' forward rate per second at 200, 300 and 400 °C": {"ωB97M-V": [-39.8, -31.6, -25.8], "PBE0-D3(BJ)": [-38.0, -30.1, -24.5], "r²SCAN-D4": [-39.4, -31.3, -25.6], "ωB97M(2)": [-39.8, -31.6, -25.8], "CCSD(T)": [-40.2, -31.9, -26.1]}}, "NH3": {"fastest_at_400_°C": "NH3 → NH2 + H", "log10 of a ceiling on the calculated channels' forward rate per second at 200, 300 and 400 °C": {"ωB97M-V": [-38.2, -29.6, -23.6], "PBE0-D3(BJ)": [-36.8, -28.6, -22.7], "r²SCAN-D4": [-36.3, -28.1, -22.3], "ωB97M(2)": [-38.4, -29.8, -23.8], "CCSD(T)": [-37.9, -29.4, -23.5]}}}}, "simulated_growth": {"about": "Simulated every 25 °C. Growth is the metal's atoms a nm² in the last cycle, and counts from 0.15. It's unlimited, as in chemical vapour deposition, if it's over 30 or if a dose of the precursor by itself still deposits over a quarter as much after 200 to 1,900 s of it, on the shared steps, which lack any traps or routes that this cycle's add. That deposit may then still be changing, by tenfold or more. What one reactant deposits otherwise is named at about that share, and etching is a net loss of the metal. Such rates assume an endless supply of gas. Self-limited growth needn't be saturated, since the cycle may clear the residues that stop a reactant by itself. A window is where growth is self-limited, the metal's share of the deposit is within 9 at.% of the film's, the precursor doesn't go on depositing with its residues, and no foreign solid is named. One is named only if it's favoured at the end of every dose (in unlimited growth, of the precursor's), among the elements and the incomplete set of compounds, nearly all binary, that were calculated. The face also has to hold over one atom a nm² of each of its foreign elements, even if only in whole ligands, so a solid may be favoured within a window too. Of several, the one that gains most for each of its atoms is named, though another may be more stable. Where the cycles swing, and no solid passes that test in all of them, one that passes it in over half of them is named. All four functionals put every checked deposition from a halide, a carbonyl or RuO4 too far uphill, by about half of its enthalpy's mean size, so a lack of growth, or etching, may be false even where they agree.", "doubt": "On a nitride the model has only some of the states through which a real cycle may run, and the metal has to lose its halogens and organic ligands before it joins the film. That can decide the outcome, so a lack of growth may be false. In rev-vdW-DF2 a deposit of another composition grows at 350 to 650 °C, which doesn't count as the film. At 350 °C the solids gain 1.0 N for each Mo. MoO2Br or MoOBr2 leaves as fast as its vapour pressure in the model allows at 475 °C in rev-vdW-DF2; 375 and 500 to 550 °C in r²SCAN+rVV10; 500 to 525 °C in optB88-vdW. That rate is an upper bound, and the pressure can be several powers of ten off, so any etching, onset or end of growth there is unsure. At 275 and 400 °C in rev-vdW-DF2; 375 to 400 °C in optB88-vdW the cycles don't settle, but swing, and their mean is given. Such swings need the model's uniform layer, and may not be real. Near or below the simulated amounts of N*, DFT's layers rebuild the face or react, so their saturation is unsure, and a real face may go on reacting.", "rev-vdW-DF2": {"outcomes": {"50 to 325 °C": "no growth of Mo2N", "350 to 625 °C": "self-limited growth, off the film's composition", "650 °C": "self-limited growth, off the film's composition; a dose converts or removes nearly all of the main solid within reach, so the amounts may depend on that assumed depth"}, "°C": [100, 150, 200, 250, 300, 350, 400], "Mo in a cycle": [0, 0, 0, 0, 0.021, 0.48, 1.6], "N in a cycle": [0, 0, 0, 0, 0.021, 0.48, 1.6], "Mo from the precursor alone": [0, 0, 0, 0, 0, 0, 0], "still_changing_in_the_last_cycle": "50 °C", "where_the_layer_swings_from_cycle_to_cycle_so_that_the_last_ones'_mean_is_given": "275 and 400 °C", "at_325_°C_where_the_cycles_give_no_growth": {"left_on_each_nm2": {"N*": 11, "Br*": 1.9, "MoO2NBr*": 1.4, "MoO2Br2*": 0.56}, "most_limiting_step": "MoO2N* → MoON* + O*, in the dose and purge of NH3. Its barrier on the bare face is 1.13 eV. Made ten times faster both ways, it raises the growth a few cycles later from 0.11 to 0.47, the most of 25 tried that pile up no residue. Over the last 20 of 200 more cycles the mean growth is 0.47 with that haste, and 0.11 without."}}, "r²SCAN+rVV10": {"outcomes": {"50 °C": "no growth of Mo2N, with solid MoO2 favoured", "75 to 375 °C": "no growth of Mo2N", "400 to 650 °C": "self-limited growth, off the film's composition"}, "°C": [100, 150, 200, 250, 300, 350, 400], "Mo in a cycle": [0, 0, 0, 0, 0, 0.0068, 0.28], "N in a cycle": [0, 0, 0, 0, 0, 0.0068, 0.28], "Mo from the precursor alone": [0, 0, 0, 0, 0, 0, 0], "still_changing_in_the_last_cycle": "75 °C", "where_the_layer_swings_from_cycle_to_cycle_so_that_the_last_ones'_mean_is_given": "450 °C", "at_375_°C_where_the_cycles_give_no_growth": {"left_on_each_nm2": {"N*": 11, "MoO2Br2*": 1.3, "Br*": 1.2, "MoO2NBr*": 1.1}, "most_limiting_step": "MoO2N* → MoON* + O*, in the dose and purge of NH3. Its barrier on the bare face is 1.19 eV. Made ten times faster both ways, it raises the growth a few cycles later from 0.029 to 0.21, the most of 32 tried that pile up no residue. Over the last 20 of 200 more cycles the mean growth is 0.21 with that haste, and 0.029 without."}}, "optB88-vdW": {"outcomes": {"50 °C": "no growth of Mo2N, with solid MoO2 favoured", "75 to 325 °C": "no growth of Mo2N", "350 to 600 °C": "self-limited growth, off the film's composition", "625 °C": "self-limited growth, off the film's composition; a dose converts or removes nearly all of the main solid within reach, so the amounts may depend on that assumed depth", "650 °C": "no growth of Mo2N; a dose converts or removes nearly all of the main solid within reach, so the amounts may depend on that assumed depth"}, "°C": [100, 150, 200, 250, 300, 350, 400], "Mo in a cycle": [0, 0, 0, 0, 0.011, 0.67, 1.6], "N in a cycle": [0, 0, 0, 0, 0.011, 0.67, 1.6], "Mo from the precursor alone": [0, 0, 0, 0, 0, 0, 0], "where_the_layer_swings_from_cycle_to_cycle_so_that_the_last_ones'_mean_is_given": "375 to 400 °C", "at_325_°C_where_the_cycles_give_no_growth": {"left_on_each_nm2": {"N*": 11, "Br*": 1.8, "MoO2NBr*": 1.1, "MoO2Br2*": 0.92}, "most_limiting_step": "MoO2N* → MoON* + O*, in the dose and purge of NH3. Its barrier on the bare face is 1.09 eV. Made ten times faster both ways, it raises the growth a few cycles later from 0.12 to 0.46, the most of 22 tried that pile up no residue. Over the last 20 of 200 more cycles the mean growth is 0.45 with that haste, and 0.12 without."}}, "RPBE": {"outcomes": {"50 to 400 °C": "no growth of Mo2N", "425 to 500 °C": "self-limited growth, off the film's composition", "525 °C": "no growth of Mo2N; a dose converts or removes nearly all of the main solid within reach, so the amounts may depend on that assumed depth", "550 to 650 °C": "etching; a dose converts or removes nearly all of the main solid within reach, so the amounts may depend on that assumed depth"}, "°C": [100, 150, 200, 250, 300, 350, 400], "Mo in a cycle": [0, 0, 0, 0, 0.01, 0.072, 0.14], "N in a cycle": [0, 0, 0.044, 0, 0.01, 0.072, 0.14], "Mo from the precursor alone": [0, 0, 0, 0, 0, -0.0099, -0.049], "at_400_°C_where_the_cycles_give_no_growth": {"left_on_each_nm2": {"N*": 11, "MoO2N*": 2.2, "Br*": 1.9, "MoO2*": 0.079}, "most_limiting_step": "2 OH* → H2O* + O*, in the dose and purge of H2. Its barrier on the bare face is 0.25 eV. Made ten times faster both ways, it raises the growth a few cycles later from 0.14 to 0.59, the most of 23 tried that pile up no residue. Over the last 20 of 200 more cycles the mean growth is 0.59 with that haste, and 0.14 without."}}, "rev-vdW-DF2, if every adsorbate crowds every other": {"50 to 125 °C": "no growth of Mo2N", "150 to 250 °C": "no growth of Mo2N, with solid MoO2 favoured", "275 to 325 °C": "no growth of Mo2N", "350 to 600 °C": "self-limited growth, off the film's composition", "625 to 650 °C": "self-limited growth, off the film's composition; a dose converts or removes nearly all of the main solid within reach, so the amounts may depend on that assumed depth"}, "rev-vdW-DF2, if a metal atom can join or leave the film with one halogen, as at a kink": {"50 to 325 °C": "no growth of Mo2N", "350 to 625 °C": "self-limited growth, off the film's composition", "650 °C": "self-limited growth, off the film's composition; a dose converts or removes nearly all of the main solid within reach, so the amounts may depend on that assumed depth"}}, "one_simulated_cycle": {"about": "Cycle 45 of rev-vdW-DF2's simulation at 375 °C, on each nm². Only the largest amounts are given.", "doses": [{"dose": "MoO2Br2", "gases_given_off_less_taken_up": {"MoO2Br2(g)": -1.2, "Br2(g)": 0.76, "N2(g)": 0.43, "MoOBr3(g)": 0.014}, "left_after_its_purge": {"N*": 11, "MoO2Br2*": 2.5, "O*": 0.54, "Br*": 0.53, "MoO2NBr*": 0.065}, "change_in_solids": {"MoN(s)": -0.084}}, {"dose": "H2", "gases_given_off_less_taken_up": {"H2(g)": -9.5, "NH3(g)": 5.3, "H2O(g)": 1.5}, "left_after_its_purge": {"N*": 5.6, "MoO2Br2*": 2.0, "Br*": 1.5}, "change_in_solids": {"Mo2N(s)": 0.24, "Mo(s)": 0.025}}, {"dose": "NH3", "gases_given_off_less_taken_up": {"H2(g)": 42, "NH3(g)": -28, "N2(g)": 10, "MoO2Br2(g)": 0.47, "H2O(g)": 0.028}, "left_after_its_purge": {"N*": 11, "Br*": 3.1, "MoO2NBr*": 0.78, "O*": 0.69, "MoO2Br2*": 0.37, "MoO2N*": 0.068}, "change_in_solids": {"MoN(s)": 0.87, "Mo2N(s)": -0.24, "Mo(s)": -0.025}}]}, "simulated_window_up_to_400_°C": {"rev-vdW-DF2": "none", "r²SCAN+rVV10": "none", "optB88-vdW": "none", "RPBE": "none", "agreement": "No functional has one.", "rev-vdW-DF2, if every adsorbate crowds every other": "none", "rev-vdW-DF2, if the steps whose tops weren't found have no barrier": "none", "rev-vdW-DF2, if a metal atom can join or leave the film with one halogen, as at a kink": "none", "self-limited growth, without the window's other conditions": {"rev-vdW-DF2": "350 to 400 °C", "r²SCAN+rVV10": "400 °C", "optB88-vdW": "350 to 400 °C", "RPBE": "none"}}}